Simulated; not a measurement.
{"title": "Selective deposition: HfCl₄ [hafnium tetrachloride] on a layer of the inhibitor BuCCH [1-hexyne] on bare Cu(111)", "layer": {"each_molecule_binds_by": "BuCCH → C₆H₉* + ½ H₂", "molecules_in_the_full_cell": 9, "molecules_per_nm2": 6.1, "note": "The layer is taken as given here, whether or not it would form and last at a process's temperature."}, "notation": "A star marks what is bound to the surface, and an inhibitor's group is written as its formula in square brackets.", "series": [{"series": "Selective deposition: HfCl₄ [hafnium tetrachloride] on a layer of BuCCH [1-hexyne] on each surface", "what_changes": "the surface"}, {"series": "Selective deposition: each precursor on a layer of BuCCH [1-hexyne] on bare Cu(111)", "what_changes": "the precursor"}, {"series": "Selective deposition: HfCl₄ [hafnium tetrachloride] on a layer of each inhibitor on bare Cu(111)", "what_changes": "the inhibitor"}], "method": {"slab": "The slab was cut from the bulk crystal, with 4 atomic layers. The lowest 2 are held at the bulk's places. Its pattern was then repeated in a wider cell. Learned potentials proposed the layer's packing. For this record DFT relaxed all but the 54 held atoms of the slab's 243 (Cu₁₀₈C₅₄H₈₁), in a periodic cell of 13.08 by 13.08 Å at 120° (1.48 nm²) that is 32.5 Å high. Those atoms and that height are the full layer's.", "dft": "Plane-wave PAW DFT, with a cutoff of 510 eV (around which the plane waves fade out), a 2×2 mesh of k-points shifted from Γ by 0.5 and 0.5 of a step, Gaussian smearing of 0.2 eV and a dipole correction. Each gas is one molecule in a box, at the same cutoff. Structures were converged on r²SCAN+rVV10's own forces, to 0.05 eV/Å, or at worst 0.1, unless a doubt says otherwise, by our optimiser, in which a learned potential only chooses the next point. Each energy is then a single point with a search for lower electronic states, magnetic ones included. The values in optB88-vdW and rev-vdW-DF2 are such single points on r²SCAN+rVV10's structures, and not those methods' own minima or saddles.", "search": "The structures were proposed by the potential PET-MAD (PET-MAD-S 1.6, learned from r²SCAN without spin), with D3(BJ) added. For binding, the whole precursor was dropped on the layer from up to 22 starts, and the lowest were briefly annealed with the layer. A reaction's own start counts as bound too, unless the potential's way in to it has a hump that would hinder it. A lower start behind such a hump is noted, or listed as a reaction if it binds by over 1.8 eV. Each search's energies count from the lowest, in DFT, of a few forms of the layer alone, among them any lower one that it had itself made. These reactions were searched, unless a note says otherwise: the sort that is fastest on the clean face and up to two others, at the roomiest places that the layer leaves, and the likeliest of a few sorts of attack on the inhibitor. For each, the precursor was lowered into the layer from up to 22 starts, held with its bonds half made, and annealed. The lowest structures were climbed to saddles, or scanned along those bonds. Where the top was low, the precursor was also drawn back out by stages, to look for a higher point on its way in. DFT then converged the best path's top and its products, but didn't follow the path between them. A saddle has a negative curvature in DFT along the reacting bonds, and may have soft unstable motions besides. Where none was reached, the top is a structure that springs held, without the springs' energy, which can lie above or below the true saddle. Where the way in has a top too, the values are for the one whose free energy at 500 K is estimated to be higher, and each rate takes whichever is higher by its own method and temperature. A second learned potential also annealed some of the best structures, and its structure is used where DFT found that clearly lower. A lower pose or path, or another reaction altogether, may exist.", "states": "All of these are r²SCAN+rVV10's, unless a key names another method. An atom's number is its place in the cell, and a bonded neighbour is any atom within about 1.3 times the sum of the covalent radii, which at a saddle can be a mere contact. Energies count from the surface before the step, with any arriving gas far away. The dipole is the whole cell's, and is positive where its positive end is on top. The room above a site is the mean distance to the inhibitors' nearest heavy atom from points 1.5, 3 and 4.5 Å above it, each counted up to 6 Å.", "rates": "Rates are by transition-state theory, from each named method's energies on r²SCAN+rVV10's structures, with a value for each temperature. The spread is the range of the methods' logarithms. rev-vdW-DF2 and optB88-vdW are close kin, so their agreement shows little. Gases are ideal, with their translation, rigid rotation, symmetry number and spin. Estimated vibrations come from a rule of ours, which turns a gas's rigid motions into soft vibrations and is fitted to calculated ones, so their prefactors are only typical ones. On 919 calculated states, most of them outside that fit, it misses the free energy's thermal part by 12% on average (about 13-fold in a rate at 280 °C), and by far more with bulky ligands, so it's shifted to match a like calculated state where there is one. Every site is taken to cover 0.2 nm², to match the calculated one, to ignore its neighbours and to trap each molecule that strikes it while it's empty. Desorption follows from that by detailed balance. “At once” marks a constant over kT/h, about 10¹³ s⁻¹, where this theory fails and no spread is given. Tunnelling, other conformers and a weakly bound molecule's free gliding are left out, so the spread isn't the whole error. These are single steps on an ideal face, and not rates of growth."}, "known_errors": ["This method's transition states missed our check against measurements: r²SCAN+rVV10 put 18 of 19, mostly of small molecules on silicon and metals, lower against the gas than experiments do, and was off by 0.38 eV on average (76% of their mean size, or 3.7 decades in a rate at 250 °C), and rev-vdW-DF2 by 0.30 eV (59%). A second check judged r²SCAN+rVV10's mean errors by pass marks that we fixed beforehand. Its measurements are mostly of small molecules, and its desorptions mostly of weakly bound ones, near 200 K. The 55 free-energy barriers to desorption from metals were 22% off, mostly too high, which passes, but is no better than guessing one value for all (rev-vdW-DF2 was 30% off, mostly too low, and misses). Without Au and Ag r²SCAN+rVV10's error is 32%, which would miss. The 31 on bare oxides and graphite were 18% off, which passes (rev-vdW-DF2 was 29% off, and misses). The 20 prefactors of desorption were 1.5 decades off, mostly too high, which only just passes, but is no better than guessing one value for all. The 16 free-energy barriers to a first reaction on metals were 26% off, mostly too low, which misses (rev-vdW-DF2 was 26% off, mostly too low, and misses). The 14 free-energy barriers to a layer's decomposition on metals were 51% off, mostly too high, which misses, and is no better than guessing one value for all (rev-vdW-DF2 was 50% off, and misses). The worst was four times too high, in a perfect layer that left its fragments no free site, and 3 more layers gave no value. The 10 chances that a precursor reacts at a collision were 4.2 decades off, too high in 8, which misses, and is no better than guessing one value for all (rev-vdW-DF2 was 4.0 decades off, too high in 8, and misses). About half of those references are our estimates from the dose that saturates a face, whereas the calculation is for its best site. The 12 chances that H₂ or CH₄ reacts at a collision with a metal were 1.6 decades off, too high in 12, which passes (rev-vdW-DF2 was 1.0 decades off, too high in 10, and passes). The 43 full layers' densities were 27% off, which misses. On metals the outcome was right for 42 of 43 molecules that react on heating, and 18 of 27 that leave whole, which misses. Another 5 of its slowest cases hadn't ended. No rate was checked for a precursor of Mo, Ru or Hf, on a native oxide, or for any precursor on a layer.", "The layer is one packing in a small periodic cell, on an ideal slab, and a missing molecule repeats in every cell. A real layer has a range of gaps, and boundaries and dirt, and can spread aside to make room. A co-reactant can also change it, as by hydrolysing a silane's remaining ligands. So these numbers don't say whether a real film grows. No barrier in a layer has been checked against a measurement.", "Forty cases on layers were searched again, from another seed and with twice the effort. In r²SCAN+rVV10, 76 bound states moved by 0.06 eV on average (5% of the binding), and three were lower by 0.2 to 0.9 eV. 126 reactions' tops moved by 0.15 eV (13% of their mean distance from the gas's level): 12 were lower by 0.2 to 1.3 eV, and 14 higher by 0.2 to 1.0. So the fastest rate at 250 °C moved over a hundredfold on 17 of 75 faces. Both searches share their potentials and their rules for sites, and can miss the same path.", "Outside the rates, energies are electronic ones, extrapolated to no smearing, with no zero-point, thermal or entropy terms and no spin–orbit coupling. They hold for this slab and coverage, and the slab's size wasn't varied for this case.", "These are calculated steps on ideal slabs, and no forecast of whether or where a film grows, even where the methods agree. A rule that we built on such steps called 22 of 50 published cases of selective deposition rightly (44%), where always saying “no selectivity” gets 25."], "on_the_full_layer": {"the_layer_alone": {"room_above_the_roomiest_site_Å": 1.5, "work_function_eV": 2.5, "dipole_e_Å": 2.0}, "binding": {"value": {"quantity": "adsorption energy of the whole precursor, which is negative where it binds", "eV": {"r²SCAN+rVV10": -0.31, "optB88-vdW": -0.43, "rev-vdW-DF2": -0.28}, "agreement": "The slab's 3 methods with dispersion agree on the sign, and span 0.15 eV, or 48% of r²SCAN+rVV10's value."}, "held_by": "no bond or hydrogen bond, going by distances", "shortest_distances_Å": {"its Hf to an inhibitor's H": 2.94}, "height_of_its_Hf_above_the_undisturbed_layer's_highest_heavy_atom_Å": 3.7, "bader_charge_of_the_bound_molecule_e": -0.07}, "reactions": [{"sort": "scission of its Hf–Cl bond", "equation": "HfCl₄ → HfCl₃* + Cl*", "outcome": "Its products didn't keep their bonds as DFT relaxed them."}], "not_searched": ["No attack on the inhibitor was searched, since none of the usual sorts suits it and this precursor."], "rates": {"celsius": [150, 250, 350], "gas_pressure_Pa": 10, "log10_collisions_with_a_site_per_second": [4.2, 4.1, 4.1], "the_whole_molecule": {"vibrations": "estimated", "entropy_of_adsorption_J_per_mol_K_at_250_C_and_1_bar": -164, "desorption": {"log10_rate_constant_per_second": {"r²SCAN+rVV10": ["at once", "at once", "at once"], "rev-vdW-DF2": ["at once", "at once", "at once"], "optB88-vdW": [12.7, "at once", "at once"]}}, "log10_share_of_sites_taken_if_it_did_not_react": {"r²SCAN+rVV10": [-10.0, -10.5, -10.8], "rev-vdW-DF2": [-10.3, -10.7, -11.0], "optB88-vdW": [-8.5, -9.3, -9.8], "spread": [1.8, 1.4, 1.2]}}}, "notes_on_the_results": {"doubts": ["No reaction with lasting products was found, which doesn't show that there is none."]}}, "on_the_layer_with_one_molecule_missing": {"the_layer_alone": {"room_above_the_roomiest_site_Å": 3.1, "work_function_eV": 2.61, "dipole_e_Å": 1.92}, "binding": {"value": {"quantity": "adsorption energy of the whole precursor, which is negative where it binds", "eV": {"r²SCAN+rVV10": -0.55, "optB88-vdW": -0.68, "rev-vdW-DF2": -0.47}, "agreement": "The slab's 3 methods with dispersion agree on the sign, and span 0.21 eV, or 38% of r²SCAN+rVV10's value."}, "held_by": "no bond or hydrogen bond, going by distances", "shortest_distances_Å": {"its Hf to an inhibitor's H": 3.15}, "height_of_its_Hf_above_the_undisturbed_layer's_highest_heavy_atom_Å": 1.7, "bader_charge_of_the_bound_molecule_e": -0.07}, "reactions": [{"sort": "scission of its Hf–Cl bond", "equation": "HfCl₄ → HfCl₃* + Cl*", "outcome": "Its products didn't keep their bonds as DFT relaxed them."}], "not_searched": ["No attack on the inhibitor was searched, since none of the usual sorts suits it and this precursor."], "rates": {"celsius": [150, 250, 350], "gas_pressure_Pa": 10, "log10_collisions_with_a_site_per_second": [4.2, 4.1, 4.1], "the_whole_molecule": {"vibrations": "estimated", "entropy_of_adsorption_J_per_mol_K_at_250_C_and_1_bar": -164, "desorption": {"log10_prefactor_per_second_at_250_C": 16.5, "arrhenius_activation_energy_eV_at_250_C": {"r²SCAN+rVV10": 0.43, "rev-vdW-DF2": 0.36, "optB88-vdW": 0.57}, "log10_rate_constant_per_second": {"r²SCAN+rVV10": [11.3, 12.3, 12.9], "rev-vdW-DF2": [12.2, 13.0, "at once"], "optB88-vdW": [9.7, 11.0, 11.9], "spread": [2.5, 2.0, null]}}, "log10_share_of_sites_taken_if_it_did_not_react": {"r²SCAN+rVV10": [-7.1, -8.2, -8.9], "rev-vdW-DF2": [-8.0, -8.9, -9.5], "optB88-vdW": [-5.5, -6.9, -7.8], "spread": [2.5, 2.0, 1.7]}}}, "notes_on_the_results": {"doubts": ["No reaction with lasting products was found, which doesn't show that there is none."]}}, "run_times": ["annealing of the layer with the learned potential PET-MAD and D3(BJ), 2 runs (228 to 243 atoms): 704 to 2,536 s each on 16 vCPUs (AMD EPYC).", "search for the precursor's poses on the layer with the learned potential PET-MAD and D3(BJ), 2 runs (233 to 248 atoms): 983 to 1,193 s each on 16 vCPUs (AMD EPYC).", "search for the precursor's reaction in the layer with the learned potential PET-MAD and D3(BJ), 2 runs (233 to 248 atoms): 5,349 to 8,511 s each on 16 vCPUs (AMD EPYC).", "r²SCAN+rVV10 relaxation of a molecule in the DFT code, with the learned potential PET-MAD choosing the steps (5 atoms): 25 s on 8 vCPUs (AMD EPYC).", "r²SCAN+rVV10 single point of a molecule in the DFT code, with a search for lower electronic states (5 atoms): 30 s on 8 vCPUs (AMD EPYC).", "r²SCAN+rVV10 relaxation, with the learned potential PET-MAD choosing the steps, 9 runs (228 to 248 atoms): 243 to 1,093 s each on 16 vCPUs (AMD EPYC, Intel Xeon).", "anneals by molecular dynamics, and relaxations with a learned potential, and not DFT, 4 runs (233 to 248 atoms): 73 to 233 s each on one shared H100.", "a run of the DFT code that needed more memory, 6 runs (233 to 248 atoms): 1,103 to 3,756 s each on 16 vCPUs (AMD EPYC, Intel Xeon).", "r²SCAN+rVV10 single point, with a search for lower electronic states, 2 runs (233 to 248 atoms): 1,336 to 2,812 s each on 32 vCPUs (Intel Xeon).", "r²SCAN+rVV10 single point, with a search for lower electronic states, 4 runs (228 to 248 atoms): 1,579 to 4,725 s each on 16 vCPUs (AMD EPYC, Intel Xeon).", "r²SCAN+rVV10 search for a saddle in the DFT code, with the learned potential PET-MAD choosing the steps, 2 runs (248 atoms): 1,455 to 1,846 s each on 16 vCPUs (AMD EPYC).", "rev-vdW-DF2 single point, with a search for lower electronic states, 4 runs (228 to 248 atoms): 1,927 to 3,643 s each on 16 vCPUs (Intel Xeon).", "optB88-vdW single point, with a search for lower electronic states, 4 runs (228 to 248 atoms): 906 to 3,952 s each on 16 vCPUs (AMD EPYC, Intel Xeon).", "rev-vdW-DF2 single point of a molecule in the DFT code, with a search for lower electronic states (5 atoms): 24 s on 8 vCPUs (AMD EPYC).", "optB88-vdW single point of a molecule in the DFT code, with a search for lower electronic states (5 atoms): 24 s on 8 vCPUs (AMD EPYC).", "rev-vdW-DF2 single point, with a search for lower electronic states, 2 runs (248 atoms): 632 to 1,010 s each on 32 vCPUs (Intel Xeon).", "optB88-vdW single point, with a search for lower electronic states, 2 runs (248 atoms): 1,057 to 2,129 s each on 32 vCPUs (Intel Xeon)."]}